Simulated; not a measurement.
{"material": "amorphous SiO₂/largely crystalline HfO₂ with an oxide layer of 75% Dy and 25% Cs", "family": "dipole layers between amorphous silica and largely crystalline hafnia", "design": {"dopant": "Dy", "codopant": "Cs", "share": 25}, "added_cations_1e14_per_cm2": {"Cs": 1.81, "Dy": 5.44}, "method": "Learned potentials made this structure. NEP89 quenched the two films, and PET-MAD relaxed them, and then, with every mass set to 25 u, melted the middle of the stack at 5000 K, held it at 3200 K for 4.5 ps, cooled it to 1400 K in 9 ps and then to 100 K, and relaxed it. r²SCAN in our DFT code at 500 eV (PAW, Γ point, dipole correction) then relaxed it for up to 12 steps, towards 0.12 eV/Å. Atoms tagged 0 stayed where the potentials put them, and those tagged 2 moved as one body. The undoped stacks' and crystalline oxides' values were calculated beforehand in our DFT code, with the same PAW files. A threshold shift is the vacuum step of a blank, which is the same stack with a layer of HfO₂, less this stack's. The learned potential is poor for open 4f shells, so it melted Y in place of Dy, and only the DFT relaxation tells the two apart. There Dy is trivalent, with its 4f electrons held in the core, so their levels are left out of the gap.", "check_against_measurements": "This method missed its check: for six elements, differences between mean shifts were 0.32 V off, where 0.25 was allowed and predicting no change gives 0.44. That supports a large change's direction, and not its size. The other quantities are unchecked. No measured shift was compared for Cs. Measured with Dy alone, in other stacks: about −0.25 V from a 1 nm cap, of which an unknown share reached the interface (Van Elshocht et al., Journal of Vacuum Science and Technology B 27, 209, 2009).", "limits": "There is no silicon channel, gate metal or fixed charge, and the layer was put at the interface by hand. The potentials have no explicit long-range electrostatics. PET-MAD's energies favour large dipoles more than r²SCAN's do, so it probably exaggerates differences between layers. The slab's free faces can set its gap. The melt's height is fixed by an assumed volume for each oxide, which the added thickness mostly repeats.", "note": "This is one small glass. Its step scatters from glass to glass by 0.6 to 1.2 V, depending on the layer, so only the mean of many is a prediction. A state's shares are as our DFT code divides it among the atoms, and another division would give other shares.", "caution": "Some of these results are doubtful; see the notes after them.", "zero_of_the_shifts": "The blank only adds HfO₂ to HfO₂, which should shift nothing, yet its vacuum step lies 0.26 ± 0.05 V from that of the stack with no layer, for an unknown cause. So the zero of these shifts is unsure by about that much, and those from the blank were mostly more negative than the measured ones.", "threshold_shift_of_all_cells_V": {"mean": -0.76, "standard_error": 0.079, "cells": 125, "mean_from_the_stack_with_no_layer": -0.489}, "r2SCAN": {"vacuum_step_hafnia_less_silica_eV": -0.275, "slab_gap_eV": 3.853, "highest_filled_state_shares": {"O": 0.93, "Si": 0.0, "Hf": 0.02, "Dy": 0.03, "Cs": 0.01}, "lowest_empty_state_shares": {"O": 0.65, "Si": 0.16, "Hf": 0.02, "Dy": 0.13, "Cs": 0.05}, "threshold_shift_V": -0.954, "largest_force_left_eV_per_angstrom": 1.237, "dopants": {"Cs": {"effective_coordination_number": 5.48, "oxygen_bond_angstrom": 3.115, "share_of_its_oxygens_on_Si": 0.92, "share_of_its_oxygens_on_Hf": 0.0}, "Dy": {"effective_coordination_number": 5.55, "oxygen_bond_angstrom": 2.278, "share_of_its_oxygens_on_Si": 0.42, "share_of_its_oxygens_on_Hf": 0.71}}, "Si_O_Si_bridges": 41, "oxygens_on_one_Si": 13, "O_O_bonds": 0}, "structure_from_the_learned_potentials": {"cell_angstrom": [10.5, 10.5, 30.0], "elements": "O Si O O Si Si O O O O O Si O Si O Si O O Si O O O O Si Si O Si O Si O Si O O O Si Si O O Si O O O Si O Si O Si Si Si O O O Si Si O O O Si O O O O O O O Si O O O O O O O O O Hf Hf O O O O O O O O Hf O O O O O O O Hf O O O O O O Hf Hf O O O O Hf O Hf Hf O O O Hf Hf O O O O Hf O O O Hf O Hf O O O Hf Hf Hf O Hf O Hf O Hf Hf Hf Hf O O Hf O O O Dy O O Dy Dy Cs O Cs O O O Dy O Dy Dy", "tags": "100000110010011000101101101111001010101110010001001100001110001000001010212211122222122112221212211112211111122111121221112122222222221111221111111111111111111111", "positions_angstrom": [[8.253, 9.412, 9.883], [5.124, 1.172, 6.425], [5.323, 3.706, 8.763], [8.865, 1.651, 6.128], [7.66, 2.62, 6.647], [10.136, 1.412, 7.098], [9.224, 5.02, 15.543], [3.867, 0.509, 10.647], [8.237, 4.099, 6.395], [4.528, 6.225, 8.769], [7.25, 7.831, 12.123], [8.641, 9.618, 8.255], [7.549, 8.554, 5.404], [4.847, 3.551, 13.309], [4.373, 4.794, 12.198], [0.167, 6.698, 8.789], [8.772, 8.165, 7.553], [3.753, 8.69, 9.23], [2.961, 10.048, 9.638], [9.89, 0.076, 7.977], [2.896, 6.84, 11.003], [4.971, 2.031, 12.586], [0.75, 8.021, 7.993], [4.468, 9.795, 17.004], [7.096, 8.39, 15.895], [2.434, 0.303, 8.289], [7.049, 8.866, 10.912], [3.596, 6.902, 14.058], [2.971, 5.253, 11.454], [3.106, 4.377, 10.091], [5.025, 7.752, 8.814], [9.002, 6.321, 5.585], [6.235, 1.85, 10.458], [10.246, 2.674, 8.127], [2.016, 6.68, 13.691], [6.013, 2.256, 8.96], [6.686, 7.105, 14.956], [3.163, 4.462, 7.366], [0.075, 2.817, 9.734], [10.015, 4.091, 10.4], [6.152, 10.099, 11.6], [3.552, 1.296, 6.045], [1.809, 5.321, 7.064], [3.774, 3.325, 14.456], [9.44, 5.14, 6.613], [1.423, 5.681, 8.617], [2.34, 0.419, 6.679], [1.559, 7.836, 11.12], [8.935, 7.883, 5.945], [7.305, 10.165, 7.531], [1.83, 9.354, 10.626], [5.848, 9.413, 16.123], [4.047, 4.688, 8.758], [1.264, 8.144, 6.444], [5.156, 1.198, 8.063], [0.493, 4.634, 6.343], [6.126, 7.952, 9.929], [5.27, 0.952, 11.383], [0.891, 1.685, 10.4], [9.471, 5.82, 8.091], [0.996, 1.225, 6.273], [10.416, 8.448, 5.54], [1.302, 7.835, 12.737], [2.024, 6.709, 6.197], [6.22, 2.295, 5.935], [6.49, 9.203, 6.482], [7.465, 2.416, 8.251], [5.609, 8.139, 7.338], [0.242, 7.19, 10.358], [2.268, 9.375, 6.157], [1.337, 6.66, 15.152], [5.518, 10.246, 5.748], [4.462, 4.941, 24.546], [4.922, 9.689, 18.622], [6.946, 10.19, 22.779], [8.421, 3.191, 24.166], [9.632, 6.683, 20.522], [5.635, 8.563, 20.898], [0.496, 8.189, 20.805], [1.696, 3.187, 22.78], [4.464, 8.439, 24.543], [6.943, 3.192, 22.783], [9.669, 3.199, 22.578], [4.464, 1.44, 24.544], [0.16, 6.366, 18.733], [5.831, 4.941, 23.073], [4.422, 10.192, 22.586], [4.678, 5.389, 16.428], [5.453, 1.366, 20.837], [1.696, 6.687, 22.782], [2.022, 1.435, 24.594], [9.716, 1.443, 24.532], [5.775, 6.631, 19.087], [0.583, 4.938, 23.065], [6.114, 2.913, 16.437], [7.276, 8.442, 24.594], [2.021, 4.935, 24.595], [0.191, 1.648, 20.748], [3.129, 8.343, 20.585], [2.949, 1.457, 20.725], [1.454, 1.556, 19.179], [0.586, 8.436, 23.063], [4.418, 6.693, 22.588], [5.567, 4.865, 21.007], [3.44, 8.564, 16.7], [8.33, 5.072, 20.634], [6.861, 1.828, 18.003], [8.453, 1.894, 16.798], [3.102, 6.531, 16.437], [0.586, 1.437, 23.062], [7.277, 1.44, 24.593], [2.239, 10.203, 19.102], [2.801, 6.737, 18.575], [6.733, 8.579, 19.114], [4.225, 3.054, 20.486], [2.022, 8.439, 24.594], [7.515, 7.727, 17.342], [6.945, 6.69, 22.784], [1.699, 10.188, 22.777], [1.71, 4.923, 19.046], [7.533, 10.406, 18.377], [8.032, 5.059, 17.779], [9.715, 4.943, 24.539], [9.52, 3.325, 20.522], [9.716, 8.439, 24.534], [8.422, 6.689, 24.167], [4.416, 3.196, 22.588], [9.669, 6.692, 22.578], [7.274, 4.94, 24.596], [3.167, 3.186, 24.172], [8.422, 10.189, 24.164], [5.834, 1.44, 23.072], [9.672, 10.191, 22.578], [3.169, 10.187, 24.17], [8.302, 7.983, 20.035], [6.819, 4.815, 19.347], [0.178, 3.497, 18.855], [4.281, 6.688, 20.469], [3.168, 6.686, 24.172], [5.834, 8.441, 23.072], [4.036, 10.216, 20.493], [0.21, 8.704, 17.608], [0.418, 4.915, 20.931], [1.537, 8.34, 19.113], [3.138, 4.977, 20.476], [6.188, 4.431, 13.719], [5.43, 3.315, 18.829], [9.956, 3.392, 16.828], [4.124, 0.852, 16.802], [7.898, 2.81, 19.424], [3.952, 3.138, 16.668], [9.396, 10.373, 17.089], [9.241, 5.519, 12.573], [2.786, 3.059, 18.797], [1.741, 1.197, 13.025], [0.555, 1.362, 17.347], [1.98, 4.809, 16.998], [8.533, 9.03, 15.5], [6.877, 4.877, 15.875], [1.885, 5.286, 12.703], [9.638, 6.846, 16.765], [5.647, 6.652, 13.146]]}, "structure_after_r2SCAN": {"cell_angstrom": [10.5, 10.5, 30.0], "elements": "O Si O O Si Si O O O O O Si O Si O Si O O Si O O O O Si Si O Si O Si O Si O O O Si Si O O Si O O O Si O Si O Si Si Si O O O Si Si O O O Si O O O O O O O Si O O O O O O O O O Hf Hf O O O O O O O O Hf O O O O O O O Hf O O O O O O Hf Hf O O O O Hf O Hf Hf O O O Hf Hf O O O O Hf O O O Hf O Hf O O O Hf Hf Hf O Hf O Hf O Hf Hf Hf Hf O O Hf O O O Dy O O Dy Dy Cs O Cs O O O Dy O Dy Dy", "tags": "100000110010011000101101101111001010101110010001001100001110001000001010212211122222122112221212211112211111122111121221112122222222221111221111111111111111111111", "positions_angstrom": [[8.27, 9.401, 9.871], [5.124, 1.172, 6.425], [5.323, 3.706, 8.763], [8.865, 1.651, 6.128], [7.66, 2.62, 6.647], [10.136, 1.412, 7.098], [9.546, 4.527, 15.357], [3.868, 0.484, 10.629], [8.237, 4.099, 6.395], [4.528, 6.225, 8.769], [7.31, 7.767, 12.067], [8.641, 9.618, 8.255], [7.549, 8.554, 5.404], [4.954, 3.452, 13.23], [4.416, 4.677, 12.125], [0.167, 6.698, 8.789], [8.772, 8.165, 7.553], [3.753, 8.69, 9.23], [2.94, 10.033, 9.647], [9.89, 0.076, 7.977], [2.923, 6.76, 10.982], [5.02, 1.924, 12.557], [0.75, 8.021, 7.993], [4.952, 9.428, 16.862], [7.523, 8.06, 15.619], [2.434, 0.303, 8.289], [7.079, 8.819, 10.889], [3.697, 6.709, 13.993], [3.004, 5.17, 11.427], [3.096, 4.319, 10.052], [5.025, 7.752, 8.814], [9.002, 6.321, 5.585], [6.252, 1.775, 10.428], [10.246, 2.674, 8.127], [2.097, 6.517, 13.675], [6.013, 2.256, 8.96], [7.043, 6.821, 14.669], [3.163, 4.462, 7.366], [0.181, 2.785, 9.712], [10.217, 4.079, 10.407], [6.156, 10.024, 11.57], [3.552, 1.296, 6.045], [1.809, 5.321, 7.064], [3.942, 3.223, 14.425], [9.44, 5.14, 6.613], [1.423, 5.681, 8.617], [2.34, 0.419, 6.679], [1.6, 7.767, 11.132], [8.935, 7.883, 5.945], [7.305, 10.165, 7.531], [1.848, 9.301, 10.657], [6.259, 9.046, 15.894], [4.047, 4.688, 8.758], [1.264, 8.144, 6.444], [5.156, 1.198, 8.063], [0.493, 4.634, 6.343], [6.146, 7.918, 9.908], [5.287, 0.874, 11.352], [0.952, 1.593, 10.329], [9.471, 5.82, 8.091], [0.996, 1.225, 6.273], [10.416, 8.448, 5.54], [1.383, 7.705, 12.756], [2.024, 6.709, 6.197], [6.22, 2.295, 5.935], [6.49, 9.203, 6.482], [7.465, 2.416, 8.251], [5.609, 8.139, 7.338], [0.259, 7.176, 10.36], [2.268, 9.375, 6.157], [1.471, 6.438, 15.148], [5.518, 10.246, 5.748], [4.881, 4.431, 24.318], [5.292, 9.064, 18.451], [7.366, 9.68, 22.551], [8.841, 2.681, 23.938], [10.051, 6.156, 20.324], [6.063, 8.021, 20.683], [0.872, 7.692, 20.625], [2.116, 2.677, 22.552], [4.883, 7.929, 24.315], [7.363, 2.682, 22.555], [10.088, 2.689, 22.35], [4.884, 0.93, 24.316], [0.616, 5.894, 18.552], [6.251, 4.431, 22.845], [4.841, 9.682, 22.358], [5.093, 5.254, 16.21], [5.855, 0.885, 20.584], [2.116, 6.177, 22.554], [2.441, 0.925, 24.366], [10.136, 0.933, 24.304], [6.206, 6.138, 18.843], [1.002, 4.428, 22.837], [6.542, 2.795, 16.232], [7.695, 7.932, 24.366], [2.44, 4.425, 24.367], [0.581, 1.144, 20.487], [3.513, 7.909, 20.455], [3.34, 1.007, 20.505], [1.839, 1.116, 18.916], [1.005, 7.926, 22.835], [4.837, 6.183, 22.36], [6.008, 4.373, 20.76], [3.8, 8.375, 16.411], [8.742, 4.523, 20.413], [7.02, 1.315, 17.582], [8.558, 1.174, 16.316], [3.477, 6.297, 16.256], [1.006, 0.927, 22.834], [7.696, 0.93, 24.365], [2.654, 9.769, 18.867], [3.252, 6.426, 18.387], [7.16, 8.075, 18.911], [4.631, 2.59, 20.272], [2.441, 7.929, 24.366], [7.929, 7.343, 17.041], [7.365, 6.18, 22.556], [2.118, 9.678, 22.549], [2.15, 4.486, 18.803], [7.824, 9.945, 18.229], [8.514, 4.742, 17.576], [10.134, 4.433, 24.311], [9.939, 2.824, 20.278], [10.136, 7.929, 24.306], [8.842, 6.179, 23.939], [4.836, 2.686, 22.36], [10.088, 6.182, 22.35], [7.694, 4.43, 24.368], [3.586, 2.676, 23.944], [8.842, 9.679, 23.936], [6.253, 0.93, 22.844], [10.092, 9.681, 22.35], [3.588, 9.677, 23.942], [8.747, 7.442, 19.756], [7.252, 4.336, 19.095], [0.64, 3.071, 18.652], [4.717, 6.264, 20.247], [3.588, 6.176, 23.944], [6.254, 7.931, 22.844], [4.423, 9.765, 20.296], [0.578, 8.24, 17.482], [0.827, 4.396, 20.714], [1.916, 7.922, 18.964], [3.575, 4.539, 20.222], [6.327, 4.301, 13.532], [5.834, 2.866, 18.618], [9.729, 2.905, 16.92], [5.014, 0.601, 16.937], [8.446, 2.378, 18.832], [4.376, 3.038, 16.565], [9.688, 9.858, 16.97], [9.304, 5.498, 12.522], [3.198, 2.603, 18.548], [1.638, 1.305, 13.044], [0.709, 0.931, 17.222], [2.571, 4.52, 16.825], [8.93, 8.715, 15.207], [7.25, 4.715, 15.643], [1.929, 5.155, 12.668], [10.044, 6.369, 16.663], [5.745, 6.493, 13.037]]}, "notes_on_the_results": {"known_limit": "Where our DFT code holds a lanthanide's 4f shell in the core, it uses pslibrary's PAW files with an added f projector. That projector was set by agreement with VASP, so a repeat in VASP isn't wholly independent. "}, "run_times": ["melt and quench of 2 cells with the learned potential PET-MAD, 64 runs (162 atoms): 1,912 to 5,877 s each on 4 vCPUs (AMD EPYC, Intel Xeon).", "r²SCAN relaxation in our DFT code, 126 runs (162 atoms): 134 to 1,678 s each on 16 vCPUs (AMD EPYC, Intel Xeon).", "HSE06 single point in our DFT code, 4 runs (162 atoms): 499 to 772 s each on 16 vCPUs (AMD EPYC)."]}